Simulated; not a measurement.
{"formula": "La4GePS2", "space_group": "P2/m", "property": "orbital make-up of the electronic states", "method": {"name": "r²SCAN+rVV10, with Löwdin's projections of the states", "program": "our DFT code", "known_error": "In our tests on 61 crystals, our DFT code and VASP agreed within 0.05 eV on a centre and 1 point on a share nine times in ten, but another choice of orbitals often changes a share by 10 to 60% of itself, and typically moves a centre by 0.1 eV, or by 0.3 for an early metal's d and 0.7 for a metal's p."}, "notes": ["Our DFT code projects the states on free atoms' orbitals, made orthogonal by Löwdin's method, and our own script averages over energy, so counts and shares are approximate.", "A shell's centre is the mean energy of the middle 80% of its filled states, over all its element's atoms, and its marks are the means around their 10% and 90% points. Its count includes its share of the bonds, so a formally empty shell has one too.", "Energies are from the Fermi level, and states are counted down to −12 eV, or −17 for La 5d, Ge 4s, Ge 4p, P 3p and S 3p. A shell may have gaps between its marks, so its centre is a mean and needn't be a level. Weight in a distant band can pull a mark far out, and the centre too.", "Densities of states are of both spins, and are converged to about 5%, except beside narrow peaks and in dips. Those at the Fermi level are averaged over about 0.1 eV, so beside a steep edge they take in its tail.", "The rest of the states lies in shells that aren't named, such as most elements' outer s, or in no orbital, as between the atoms. Most metals' empty p shells aren't projected on, so their neighbours' counts and shares take in part of that weight.", "The d shell of La is wide enough to take in part of the neighbours' states, so its weight in the filled states and at the Fermi level can be too high.", "The f shell of La is empty in the free atom, so its count is mixed in from other states, and its weight in the filled states and at the Fermi level depends much on the projection."], "structure": {"cell": {"a": 7.354, "b": 4.273, "c": 7.394, "beta": 109.65}, "sites": [["La", "2m", 0.2452, 0, 0.747], ["La", "2n", 0.2484, 0.5, 0.2512], ["Ge", "1a", 0, 0, 0], ["P", "1f", 0, 0.5, 0.5], ["S", "1e", 0.5, 0.5, 0], ["S", "1g", 0.5, 0, 0.5]], "relaxed_in": "r²SCAN+rVV10", "starting_structure": "a calculated one from the Alexandria database"}, "values": {"filled_shells": {"La 5d": {"electrons_per_atom": 2.0, "centre_eV": null, "lower_mark_eV": null, "upper_mark_eV": -0.7}, "La 4f": {"electrons_per_atom": 0.2, "centre_eV": -2.14, "lower_mark_eV": -4.7, "upper_mark_eV": -0.4}, "Ge 4s": {"electrons_per_atom": 1.3, "centre_eV": -7.54, "lower_mark_eV": -7.6, "upper_mark_eV": -6.8}, "Ge 4p": {"electrons_per_atom": 3.0, "centre_eV": -1.23, "lower_mark_eV": -1.9, "upper_mark_eV": -0.8}, "P 3p": {"electrons_per_atom": 3.8, "centre_eV": -2.42, "lower_mark_eV": -3.0, "upper_mark_eV": -2.0}, "S 3p": {"electrons_per_atom": 4.6, "centre_eV": -4.2, "lower_mark_eV": -4.6, "upper_mark_eV": -3.5}}, "states_at_the_fermi_level_per_eV_per_atom": 0.27, "mean_states_per_eV_per_atom_in_ranges_from_the_fermi_level": {"−1.5 to 0 eV": 0.55, "−0.3 to 0 eV": 0.24, "0 to 0.3 eV": 0.36, "0 to 1.5 eV": 0.59}, "shares_at_the_fermi_level_percent": {"La 5d": 71, "La 4f": 11, "Ge 4p": 7, "S 3p": 4, "P 3p": 3, "the rest": 4}, "states_at_the_fermi_level_per_eV_per_atom_of_its_element": {"La 5d": 0.38, "La 4f": 0.058, "Ge 4s": 0.001, "Ge 4p": 0.16, "P 3p": 0.053, "S 3p": 0.044}}, "ground_state": {"method": "r²SCAN+rVV10", "program": "our DFT code", "energy_above_hull_meV_per_atom": 12, "magnetic_order": "none"}, "notes_on_the_results": {"notes": ["Part of La 5d lies far down, among the s bands, which pull its lower mark down to −8.2 eV, and can pull its centre too, which comes out at −2.82 eV, so neither is given as a value.", "Within 1.5 eV of the Fermi level the density of states, per eV and atom and averaged over about 0.1 eV, is highest (1.41) at −1.25 eV. It stays above half of that from −1.48 to −0.98 eV. Within 1.5 eV of the Fermi level it is lowest (0.11) at −0.55 eV."]}, "run_times": {"this_property": ["Our DFT code, r²SCAN+rVV10 single point with density of states (8 atoms, 200 k-points, 1,500-point k-mesh for the density of states): 22 s on 16 vCPUs (AMD EPYC)."]}}